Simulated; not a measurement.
{"formula": "LiCoPO4", "space_group": "Pnma", "property": "magnetic ground state among collinear orders", "method": {"name": "r²SCAN+U (U = 2.3 eV on Co)", "program": "dft", "known_error": "On oxides and halides with a U in our tests, it told rightly whether a magnet has a net moment or is an antiferromagnet in 158 of 184, missed measured ordered moments by 0.3 μB on average, and gave an order to 10 of 11 that really have none. Its competing phases and elements may have used one too. Put on one zero, their energies agreed within 0.13 meV per atom in nine of ten, but about one magnetic run in fifty ended in another state."}, "notes": ["The moments are spins alone, and a site's is that within a sphere whose radius is about 0.4 of its atom's shortest bond.", "In our tests on oxides, the gap in r²SCAN with a U missed measured ones by 0.5 eV on average, and was about as often too wide as too narrow."], "caution": "Some of these results are doubtful; see the notes after them.", "values": {"magnetic_order": "antiferromagnetic", "kind_of_order_is_decided_in_this_method": true, "net_moment_μB_per_formula_unit": 0.0, "site_moments_μB": {"Co": [2.62, -2.62]}, "list_of_orders": [{"order": "the ground state's order (spins opposed in all of the Co–Co pairs at 3.84 Å, none at 4.70 Å and none at 5.53 Å)", "energy_meV_per_magnetic_atom": -8.9}, {"order": "spins opposed in half of the Co–Co pairs at 3.84 Å, none at 4.70 Å and none at 5.53 Å", "energy_meV_per_magnetic_atom": -6.4}, {"order": "spins opposed in half of the Co–Co pairs at 3.84 Å, none at 4.70 Å and half at 5.53 Å", "energy_meV_per_magnetic_atom": -6.3}, {"order": "spins opposed in half of the Co–Co pairs at 3.84 Å, all at 4.70 Å and none at 5.53 Å", "energy_meV_per_magnetic_atom": -6.2}, {"order": "parallel spins", "energy_meV_per_magnetic_atom": 0}]}, "measured": ["The measured magnetic order is antiferromagnetic, with the spins slightly canted, at 5 K, by neutron diffraction, on a single crystal (Fogh et al., arXiv:1903.08909, 2019).", "The measured ordered moment of its Co atoms is 3.54 μB, at a low temperature, by neutron diffraction, on a single crystal (Fogh et al., arXiv:1903.08909, 2019).", "A real order can be non-collinear, or repeat over a longer distance than any of the few arrangements that are calculated.", "An ordered moment that is measured by neutrons includes the orbital part, and in an antiferromagnet is lowered by zero-point fluctuations of the spins, while a calculated one is the spin within a sphere.", "Measured: saturation moment per atom 0.5143 μB (olivine, orthorhombic, along b, pulsed-field magnetization)."], "structure": {"cell": {"a": 10.178, "b": 5.926, "c": 4.704}, "sites": [["Li", "4a", 0, 0, 0], ["Co", "4c", 0.2189, 0.25, 0.4796], ["P", "4c", 0.4049, 0.25, 0.916], ["O", "4c", 0.0454, 0.25, 0.7073], ["O", "4c", 0.402, 0.25, 0.2393], ["O", "8d", 0.1662, 0.5441, 0.2781]], "relaxed_in": "r²SCAN+U (U = 2.3 eV on Co)", "starting_structure": "a measured one from the Crystallography Open Database"}, "ground_state": {"method": "r²SCAN+U", "program": "dft", "energy_above_hull_meV_per_atom": 0}, "notes_on_the_results": {"notes": ["By their coarse meshes of k-points, the list's energies can be several meV off.", "Spins are opposed in all of the Co–Co pairs at 3.84 Å and in none at 4.70 Å. The spins form alternating (010) layers, 3.0 Å apart.", "This is the lowest state found from 14 collinear starts. The list's distances and energies, per Co, are from rougher runs with fewer k-points, on the structure relaxed from parallel spins. With the full k-points, and relaxed only where that promised a gain, this state lies 8.8 meV per Co below parallel spins. Relaxing this order promised next to no gain, so its structure is the one to which the parallel start relaxed. The list leaves out further states, from −6.2 up.", "The electrons with a U may settle in several states, and this is the lowest that a search found in this cell."]}}